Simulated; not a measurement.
{"formula": "NiCu3", "space_group": "Pm-3m", "property": "surface energy and work function", "of": {"face": "(1 1 0)", "termination": "half a plane of NiCu, with 2 Cu at 1.25 Å beneath it as cut"}, "method": {"name": "r²SCAN on a slab", "program": "dft", "known_error": "In our r²SCAN tests, work functions were 0.2 eV too low on average and up to 0.7 (37 faces of 16 crystals), and five elements' mean surface energies within 21% of measurement; compounds' are untested."}, "notes": ["The slab has no spin, so any moment that Ni would take up at the face is left out.", "The surface stress is rough: in our test on one face of a metal, it went from 0.8 to 1.9 N/m with the mesh and the thickness.", "The cut leaves half of one plane on each side, and a face that ends in a whole plane can have very different values.", "The cut breaks 33.8 Cu–Cu (2.51 Å) and 33.8 Ni–Cu (2.51 Å) bonds per nm², for the two new faces together.", "The slab is bare and stoichiometric. A learned potential (PET-OMat) chose its cut and starting positions, from which r²SCAN relaxed it. A reconstruction may have been missed, and no other thickness was tried."], "structure": {"cell": {"a": 3.544}, "sites": [["Ni", "1a", 0, 0, 0], ["Cu", "3c", 0, 0.5, 0.5]], "relaxed_in": "r²SCAN", "starting_structure": "an ordered model of a disordered alloy, made by putting other elements into a structure from the Materials Project or the Crystallography Open Database and relaxing it with the learned potential PET-OMat", "slab": {"atoms": 48, "thickness_A": 15.0, "surface_cell": {"a": 5.01, "b": 7.09, "gamma": 90.0}}}, "values": {"surface_energy_J_per_m2": 2.03, "work_function_eV": 4.47, "tensile_surface_stress_averaged_over_directions_N_per_m": 1.8, "outer_atoms_move_out_from_slab_middle_A": {"Ni": -0.19, "Cu": -0.14}}, "ground_state": {"method": "r²SCAN", "program": "dft", "energy_above_hull_meV_per_atom": 32, "magnetic_order": "none"}, "notes_on_the_results": {"notes": ["Another cut of this face gives 2.06 J/m², as the mean of its two sides.", "The remaining notes are on the crystal's structure and ground state.", "Another structure of this formula, one built by analogy with a form of PdCu₃, in space group P4/mmm, lies 6 meV per atom below the crystal."]}, "run_times": {"this_property": ["The learned potential PET-OMat, first guess at the structure, which DFT may not use (4 atoms): 14 s on 4 vCPUs (AMD EPYC).", "The learned potential PET-OMat, screening and relaxations of candidate slabs, 3 runs (at most 112 atoms): from 28 s (1 face) to 54 s (8 faces) on 16 vCPUs, summing to 2.1 min.", "r²SCAN relaxation in a fixed cell, 4 runs (cell with vacuum): from 14 s (16 atoms, 121 k-points, 4 steps) to 71 s (48 atoms, 48 k-points, 5 steps) on 16 vCPUs (AMD EPYC), summing to 2.0 min.", "r²SCAN single point, 3 runs (cell with vacuum): from 18 s (28 atoms, 121 k-points) to 83 s (48 atoms, 88 k-points) on 16 vCPUs (AMD EPYC), summing to 2.2 min.", "r²SCAN single point, 5 runs: from 14 s (4 atoms, 4,864 k-points) to 49 s (8 atoms, 2,288 k-points) on 4 vCPUs (AMD EPYC), summing to 2.9 min.", "Together these used 1.9 vCPU-hours.", "These runs were for 4 cuts of its faces together."]}}